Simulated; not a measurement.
{"formula": "Cs2CaCe2S6", "space_group": "C2/m", "property": "spin–orbit splittings at the band edges", "method": {"name": "r²SCAN with spin–orbit coupling", "program": "dft", "known_error": "In our tests on 11 semiconductors with no atom heavier than tellurium, r²SCAN's split-off energies were typically 5% under the measured ones (in Carrier and Wei, arXiv:cond-mat/0403409), while its gaps are usually too narrow, and its spin splittings have had only one test against measurement (Sakano et al., arXiv:1205.3005)."}, "notes": ["The bands, and so the gap, were made self-consistent with spin–orbit coupling, with no atom moved.", "The crystal has an inversion, which with time reversal keeps every level twofold, so no band's spins are split.", "Coordinates of k are in the reciprocal axes of the conventional cell.", "The remaining notes are on the crystal's structure and ground state.", "r²SCAN leaves the 4f electron of trivalent Ce at the Fermi level, which can make an insulator a metal. A partly filled 4f shell has several states in r²SCAN, and a calculation can end in one that is up to 0.1 eV per atom above the lowest.", "The gap in r²SCAN+rVV10 is typically 20 to 30% too narrow, by our tests."], "caution": "The crystal's structure or ground state is in some doubt; see the notes after the results.", "structure": {"cell": {"a": 7.083, "b": 12.307, "c": 8.414, "beta": 105.46}, "sites": [["Cs", "4g", 0, 0.1623, 0], ["Ca", "2c", 0, 0, 0.5], ["Ce", "4h", 0, 0.3342, 0.5], ["S", "4i", 0.2887, 0, 0.3211], ["S", "8j", 0.2291, 0.1745, 0.6782]], "relaxed_in": "r²SCAN+rVV10", "starting_structure": "a calculated one from the Alexandria database"}, "values": {"r²SCAN_gap_without_the_coupling_eV": 1.51, "r²SCAN_gap_with_the_coupling_eV": 1.43, "valence_top_at": "zone-boundary point k = (0.5, 0.5, 0)", "conduction_bottom_at": "near k = (0.17, 0.17, 0.17)", "valence_spin_splitting_meV": 0, "valence_spin_splitting_coefficient_α_eV_Å": 0, "conduction_spin_splitting_meV": 0, "conduction_spin_splitting_coefficient_α_eV_Å": 0}, "ground_state": {"method": "r²SCAN+rVV10", "program": "dft", "energy_above_hull_meV_per_atom": 32, "magnetic_order": "none"}, "notes_on_the_results": {"notes": ["Without the coupling, neither edge is a threefold level that lies clear of the other bands, so no split-off energy is given.", "The remaining notes are on the crystal's structure and ground state.", "Its Ce comes out tetravalent, with no moment, which is doubtful in a compound without N, O, F or Cl: in our tests Ce was trivalent in all 30 such compounds that had a gap and a measured structure, though most of their formulas ask for that. So the real crystal, if it exists, may have moments on Ce, and then a narrower gap or none, whatever the method's usual error."]}, "run_times": {"this_property": ["r²SCAN single point, 2 runs (11 atoms): 8 s (30 k-points) and 21 s (108 k-points) on 4 vCPUs.", "r²SCAN single point with band energies (11 atoms, 30 k-points, bands at 77 k-points): 12 s on 16 vCPUs (Intel Xeon).", "r²SCAN single point with band energies (11 atoms, 30 k-points, bands at 39 k-points): 24 s on 4 vCPUs (Intel Xeon).", "r²SCAN+SOC single point with band energies (11 atoms, 30 k-points, with a search for the band edges over many further k-points): 13 s on 16 vCPUs (AMD EPYC).", "Together these used 10 vCPU-minutes."]}}